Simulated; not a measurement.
{"formula": "Ba3V2O8", "space_group": "R-3m", "property": "core-level shift in X-ray photoemission", "of": {"line": "O 1s", "reference": "IrO₂, in space group 136"}, "method": {"name": "r²SCAN without spin–orbit coupling, with a core electron taken out of one atom in a supercell of 52 atoms, and the valence electrons relaxed (ΔSCF). Our own script subtracts the reference crystal's result", "program": "VASP 6.6.1, with our DFT code and pydefect 0.10.1 for a charged supercell's images", "known_error": "In our tests on 16 lines of oxides with a gap, 11 shifts were 0.4 to 1.5 eV above the measured ones, by 1.1 on average, and the others, which were Ti's and those of the narrow-gap Bi₂O₂Se, were up to 0.8 below them."}, "notes": ["The hole leaves the supercell charged. The screening part includes a correction of +0.60 eV for its periodic images, with the electrons' permittivity of 3.7 that our DFT code gives in r²SCAN.", "Counted from the valence band's top, as the known error's measurements of such crystals are too, a shift tells as much of that top as of the atom's charge. Counted from the Fermi level, as most spectra are, the line would lie higher by up to that top's real distance from the conduction band. The top is r²SCAN's, whose error differs between kinds of state, so a small shift between two crystals with unlike tops may be the functional's.", "The sites of O are numbered as the structure lists them, and a value without a site is the mean over its atoms.", "A positive shift is a higher binding energy than the reference's. The initial-state part is from the level's depth in the ground state, and the screening part is positive where the hole is screened less well than in the reference. Satellites, vibrations and surfaces are left out.", "The level's depth is from the crystal's own cell, and the screening part from two runs of the supercell with the same settings, with the hole and without. There the hole's atom is a species of its own, and the others may have softer PAW files.", "The reference was calculated at its measured structure.", "The remaining notes are on the crystal's structure and ground state.", "In our tests on thirteen oxides of pentavalent V, the gap in r²SCAN was from 13% narrower than the measured one to 30% wider, and more often wider."], "structure": {"cell": {"a": 5.79, "c": 21.344}, "sites": [["Ba", "3a", 0, 0, 0], ["Ba", "6c", 0, 0, 0.2051], ["V", "6c", 0, 0, 0.4072], ["O", "6c", 0, 0, 0.3276], ["O", "18h", 0.161, 0.839, 0.5657]], "relaxed_in": "r²SCAN", "starting_structure": "a measured one from the Crystallography Open Database"}, "values": {"binding_energy_from_the_valence_band_top_eV": 527.63, "binding_energy_shift_eV": -2.37, "initial_state_part_eV": -3.73, "screening_part_eV": 1.36, "binding_energy_from_the_valence_band_top_by_site_eV": {"O1": 527.53, "O2": 527.66}, "binding_energy_shift_by_site_eV": {"O1": -2.47, "O2": -2.34}, "initial_state_part_by_site_eV": {"O1": -3.78, "O2": -3.72}, "screening_part_by_site_eV": {"O1": 1.31, "O2": 1.38}, "counted_from": "the valence band's top", "reference_counted_from": "the Fermi level"}, "ground_state": {"method": "r²SCAN", "program": "our DFT code", "energy_above_hull_meV_per_atom": 0, "magnetic_order": "none"}, "run_times": {"this_property": ["Our DFT code, r²SCAN DFPT permittivity and Born charges with their ground state (13 atoms, 4×4×4 k-mesh, 4×4×4 k-mesh for the density and further k-points of its own for the field's response): 6 s on 16 vCPUs (AMD EPYC).", "pydefect, image-charge correction: 2 s on 4 vCPUs (Intel Xeon).", "Its runs, timed or not, include those on its reference."]}}